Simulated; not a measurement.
{"formula": "C10H12Cl4CoN2", "space_group": "P-1", "property": "Bader charges", "method": {"name": "r²SCAN+rVV10, with Bader's analysis of the density", "program": "our DFT code", "known_error": "In our tests on over 100 crystals, our DFT code's and VASP's mean charges of an element differed by 0.01 e in the median, and by about 0.3 e at most, in perchlorates, where our DFT code's match a calculation with all the electrons."}, "notes": ["Sites are numbered by element in the order of the structure's list, and are given only where an element's atoms differ by 0.05 e or more.", "A Bader charge is not an oxidation state: in a salt it's usually smaller, and in an alloy it also counts how the atoms share the space.", "Our own script averages the atoms' charges, and gives any maximum of the density on a bond between two like atoms of a non-metal or metalloid to those atoms.", "The remaining notes are on the crystal's structure and ground state.", "Without a U, the gap in r²SCAN+rVV10 of a compound with moments on an open d shell can be several times too narrow.", "r²SCAN+rVV10 can choose the wrong magnetic order, or give one to a crystal that really has none."], "caution": "The crystal's structure or ground state is in some doubt; see the notes after the results.", "values": {"mean_charges_e": {"N": -1.35, "H": 0.2, "Co": 1.15, "C": 0.2, "Cl": -0.7}, "charges_of_unlike_sites_e": {"H1": 0.16, "H2": 0.12, "H3": 0.15, "H4": 0.13, "H5": 0.12, "H6": 0.13, "H7": 0.11, "H8": 0.13, "H9": 0.51, "H10": 0.51, "H11": 0.15, "H12": 0.15, "C1": -0.02, "C2": -0.03, "C3": 0.46, "C4": 0.02, "C5": 0.02, "C6": 0.48, "C7": 0.02, "C8": 0.03, "C9": 0.49, "C10": 0.5}, "mean_basin_volumes_Å3": {"N": 13.2, "H": 5.4, "Co": 12.7, "C": 10.9, "Cl": 33.3}}, "structure": {"cell": {"a": 7.504, "b": 7.89, "c": 12.146, "alpha": 89.58, "beta": 83.06, "gamma": 80.08}, "sites": [["N", "2i", 0.2047, 0.3372, 0.411], ["N", "2i", 0.2483, 0.7384, 0.9251], ["H", "2i", 0.0283, 0.5795, 0.663], ["H", "2i", 0.0734, 0.8911, 0.3727], ["H", "2i", 0.0925, 0.548, 0.924], ["H", "2i", 0.127, 0.9477, 0.1863], ["H", "2i", 0.1658, 0.2519, 0.1478], ["H", "2i", 0.1636, 0.1462, 0.8474], ["H", "2i", 0.2206, 0.7288, 0.5233], ["H", "2i", 0.2637, 0.0997, 0.6346], ["H", "2i", 0.2803, 0.3999, 0.3533], ["H", "2i", 0.3489, 0.6547, 0.9574], ["H", "2i", 0.4052, 0.9294, 0.9217], ["H", "2i", 0.4335, 0.2554, 0.4884], ["Co", "2i", 0.445, 0.6755, 0.2199], ["C", "2i", 0.0077, 0.1733, 0.5662], ["C", "2i", 0.0189, 0.0377, 0.1557], ["C", "2i", 0.026, 0.3454, 0.4041], ["C", "2i", 0.0421, 0.2064, 0.1343], ["C", "2i", 0.0765, 0.737, 0.5182], ["C", "2i", 0.096, 0.6819, 0.9064], ["C", "2i", 0.1422, 0.0155, 0.8627], ["C", "2i", 0.1925, 0.1674, 0.5706], ["C", "2i", 0.2763, 0.8993, 0.904], ["C", "2i", 0.2899, 0.2517, 0.4909], ["Cl", "2i", 0.1721, 0.6013, 0.1987], ["Cl", "2i", 0.3951, 0.3183, 0.9496], ["Cl", "2i", 0.4084, 0.9376, 0.3004], ["Cl", "2i", 0.417, 0.5318, 0.6744]], "relaxed_in": "r²SCAN+rVV10", "starting_structure": "a measured one from the Crystallography Open Database"}, "ground_state": {"method": "r²SCAN+rVV10", "program": "our DFT code", "energy_above_hull_meV_per_atom": 171, "magnetic_order": "ferromagnetic", "kind_of_order_is_decided_in_this_method": false}, "notes_on_the_results": {"notes": ["The remaining notes are on the crystal's structure and ground state.", "The magnetic order is undecided, since the lowest states are too close to rank with confidence."]}, "run_times": {"this_property": ["Our DFT code, r²SCAN+rVV10 single point with Bader charges (58 atoms, 60 k-points, spin-polarised): 2.2 min on 16 vCPUs (AMD EPYC)."]}}